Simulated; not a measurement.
{"formula": "LaYO3", "space_group": "Pnma", "property": "point defect", "of": {"defect": "La vacancy"}, "method": {"name": "HSE06 supercell at one k-point, with the atoms relaxed from where r²SCAN left them after a search in PBEsol, and corrected for its size, with r²SCAN's changes of energy in a larger supercell of 200 atoms", "program": "VASP 6.6.1, with our DFT code for the band gap and the permittivities, and pydefect 0.10.1 for the correction", "known_error": "This sort of defect wasn't checked systematically, but donors' levels deeper than 0.1 eV were 0.3 eV from measured ones on average, and anion vacancies' 0.5 eV; it binds localised holes less deeply than our study in r²SCAN, by up to 2 eV in the widest gaps; those tests had no larger supercell and no relaxation in the hybrid."}, "notes": ["Charges from +3 to −3 were calculated, in a supercell of 80 atoms whose images lie 11.8 Å apart. There, at one mean-value k-point, away from Γ, VASP relaxed 38 defect structures with PBEsol, and then, with r²SCAN, the best at each charge that the defect held. A relaxation stops, often at its first step in the second functional, once it is predicted to gain under 4 meV more in the first or 8 meV in the second, and that gain is counted. One that runs out of steps may have up to 50 meV left. The size correction (after Kumagai and Oba) uses a static permittivity of 29 to 58 by axis.", "Only the nearest neighbours are listed, so longer bonds may be left out.", "The remaining notes are on the crystal's structure and ground state.", "The gap in r²SCAN is typically 20 to 30% too narrow, by our tests."], "caution": "Some of these results are doubtful; see the notes after them.", "structure": {"cell": {"a": 6.089, "b": 8.526, "c": 5.884}, "sites": [["La", "4c", 0.049, 0.25, 0.4843], ["Y", "4a", 0, 0, 0], ["O", "4c", 0.4405, 0.25, 0.6296], ["O", "8d", 0.1937, 0.569, 0.692]], "relaxed_in": "r²SCAN", "starting_structure": "a calculated one from the Materials Project"}, "values": {"host_band_gap_eV": 6.33, "stable_charges": null, "transition_levels": [{"charges": "+2/+1", "above_valence_band_eV": null, "below_conduction_band_eV": null}, {"charges": "+1/-1", "above_valence_band_eV": 1.33, "below_conduction_band_eV": 5.0}, {"charges": "-1/-3", "above_valence_band_eV": null, "below_conduction_band_eV": null}]}, "ground_state": {"method": "r²SCAN", "program": "our DFT code", "energy_above_hull_meV_per_atom": 16, "magnetic_order": "none"}, "notes_on_the_results": {"notes": ["VASP then relaxed the perfect cell and seven of the defect's structures in HSE06, on the same lattice. The perfect cell's atoms moved by up to 0.02 Å, which gained 0.00 eV, and the defect's structures were given the same moves beforehand. The valence-band top is the perfect cell's highest level, moved by r²SCAN's step from its k-point to the true top. The gap of 6.33 eV is HSE06's by our DFT code on r²SCAN's structure, plus the 0.02 eV by which relaxing widened it at the cell's k-point.", "With r²SCAN, VASP also relaxed the states that are stable or nearly so in a larger supercell, of 200 atoms whose images lie 15.8 Å apart, and corrected them likewise. That changed their energies by +0.12 eV at +1, +0.16 eV at 0, +0.04 eV at −1 and −0.14 eV at −3. HSE06 wasn't run in that cell, and its energies at those charges are given the same changes.", "Not every state passed its checks in the larger supercell: at a charge of +2, not every run there finished and came to rest; at a charge of −2, not every run there finished and came to rest (in the form with the hole trapped). So that cell gives no settled energy at a charge of +2 or −2. Any figure for those charges is only rough, and takes its change from the nearest states that passed, as +0.12 eV at +2 and −0.14 eV at −2. That leaves the list of stable charges and the levels (+2/+1) and (−1/−3) unsettled.", "As the Fermi level rises through the gap, the defect's charge seems to go from +2 to +1, then −1, then −3. (+2/+1) isn't settled, and came out 0.67 eV above the valence-band top and 5.66 eV below the conduction-band bottom. (+1/−1) lies 1.33 eV above the valence-band top and 5.00 eV below the conduction-band bottom. It takes more than one electron at once (negative U), and there the charge 0 lies 0.79 eV higher. (−1/−3) isn't settled, and came out 1.49 eV above the valence-band top and 4.84 eV below the conduction-band bottom. It takes more than one electron at once, but the energy at a charge of −2 isn't settled, so a negative U isn't shown.", "At a charge of −3, its 6 nearest O (at first 2.36 to 2.80 Å away) move by 0.2 to 0.7 Å outwards. At a charge of −1, its 6 nearest O (at first 2.36 to 2.80 Å away) move by up to 0.8 Å outwards and 0.2 Å inwards, and two O have formed a bond of 1.49 Å. At a charge of +1, one O atom nearby moves 2.9 Å, into the empty site, and then has 2 O at 1.44 Å. At a charge of +2, with one unpaired electron and 92% of the atoms' spin on three O, one O atom nearby moves 2.8 Å, into the empty site, and then has 2 O at 1.34 Å.", "The defect's own relaxation in HSE06 gained 0.11 eV at +2, 0.07 eV at +1, 0.07 eV at 0, 0.05 eV at −1, 0.03 eV at −2 and 0.03 eV at −3. With self-interaction taken out, the study in r²SCAN traps a hole 1.52 eV from the valence-band top, at a charge of −2. Methods can differ by half an eV or more on such a carrier, even on one structure.", "The following capture's numbers are only for information, and aren't settled, since one of its two states isn't counted as stable. At a charge of −1 the defect can capture an electron from the conduction-band bottom, which frees 4.62 eV. The atoms then move, by 7.2 amu^½ Å in mass-weighted distance, and give 3.71 eV to phonons, so the emission peaks at 0.91 eV. Of that relaxation, 0.39 eV is the correction for the cell's size, mostly for the ions' polarisation beyond it. The motion and its forces are only those within the cell. By the forces that set off that motion, the phonons' mean energy is 42 meV, and so the Huang–Rhys factor is 87. That makes the band 0.93 eV wide at half its height in the cold, and 1.14 eV at 300 K. The two states' parabolas cross 0.06 eV up, which is the classical barrier to capture without light. Any error in HSE06's gap passes into these energies. This capture is at the level (−1/−2), 1.72 eV above the valence-band top and 4.62 eV below the conduction-band bottom. That isn't among the levels above, since the state at a charge of −2 seems to miss being stable by 0.22 eV (which isn't settled) where it comes nearest. In that state, with one unpaired electron and 80% of the atoms' spin on one O, its 6 nearest O (at first 2.36 to 2.80 Å away) move by 0.3 to 0.7 Å outwards.", "At a charge of +1 and 0 at least one starting structure didn't settle, or rearranged the whole cell, and is left out. At a charge of −1 or above, the vacancy's holes can bond the anions around it in many ways. So further starting structures brought those anions together, or moved one towards the empty site. The most promising new structures, if any, were also relaxed in r²SCAN, and count where it finds them clearly lower. A still lower one isn't ruled out. Much of the conduction-band bottom lies on La, whose 4f levels r²SCAN misplaces, so the defect's levels are less sure than usual.", "The study in r²SCAN has these doubts, which the hybrid hasn't tested. With the Fermi level at the valence-band top, Y on La's site and a distant vacancy of Y together seem to cost less, so there this vacancy may turn into such a pair.", "HSE06 often makes so wide a gap too narrow, by a few tenths of an eV or, in the widest, by over 2 eV, so levels may lie further from one edge or both than is given, and one just inside the true gap may be missed."]}, "run_times": {"this_property": ["Our DFT code, r²SCAN single point (20 atoms, 36 k-points): 6 s on 4 vCPUs (AMD EPYC 9R45).", "Our DFT code, HSE06 single point with band energies (20 atoms, 24 k-points, bands at 8 k-points): 1.9 min on 16 vCPUs (AMD EPYC).", "Our DFT code, r²SCAN single point with band energies (20 atoms, 64 k-points, bands at 4 k-points): 11 s on 4 vCPUs (AMD EPYC).", "Our DFT code, r²SCAN DFPT Γ-point phonons, permittivity and Born charges with their ground state (20 atoms, 36 k-points, further k-points of its own for the field's response): 5 s on one H100 GPU.", "pydefect, finite-size charge corrections, 58 runs: 2 to 3 s each on 4 vCPUs, summing to 2.3 min.", "Its runs, timed or not, include those on the perfect crystal, and the semilocal search for the defect's structures."]}}